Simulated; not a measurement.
{"formula": "CrSe2", "space_group": "P6_3/mmc", "property": "orbital make-up of the electronic states", "method": {"name": "r²SCAN+rVV10, with Löwdin's projections of the states", "program": "our DFT code", "known_error": "In our tests on 61 crystals, our DFT code and VASP agreed within 0.05 eV on a centre and 1 point on a share nine times in ten, but another choice of orbitals often changes a share by 10 to 60% of itself, and typically moves a centre by 0.1 eV, or by 0.3 for an early metal's d and 0.7 for a metal's p."}, "notes": ["Our DFT code projects the states on free atoms' orbitals, made orthogonal by Löwdin's method, and our own script averages over energy, so counts and shares are approximate.", "A shell's centre is the mean energy of the middle 80% of its filled states, over all its element's atoms, and its marks are the means around their 10% and 90% points. Its count includes its share of the bonds, so a formally empty shell has one too.", "Energies are from the valence-band top, and states are counted down to −17 eV. A shell may have gaps between its marks, so its centre is a mean and needn't be a level. Weight in a distant band can pull a mark far out, and the centre too.", "The shares of the highest filled and the lowest empty state are means over any states that are degenerate with them. Those within 0.3 eV can differ, since a flatter band nearby can outweigh that state.", "The rest of the states lies in shells that aren't named, such as most elements' outer s, or in no orbital, as between the atoms. Most metals' empty p shells aren't projected on, so their neighbours' counts and shares take in part of that weight.", "These states are calculated without spin–orbit coupling, which would split Se 4p.", "The remaining notes are on the crystal's structure and ground state.", "Without a U, the gap in r²SCAN+rVV10 of a compound with moments on an open d shell can be several times too narrow.", "r²SCAN+rVV10 can choose the wrong magnetic order, or give one to a crystal that really has none."], "caution": "The crystal's structure or ground state is in some doubt; see the notes after the results.", "values": {"filled_shells": {"Cr 3d": {"electrons_per_atom": 5.0, "centre_eV": -2.0, "lower_mark_eV": -5.4, "upper_mark_eV": -0.4}, "Se 4p": {"electrons_per_atom": 4.3, "centre_eV": -2.81, "lower_mark_eV": -5.0, "upper_mark_eV": -0.8}}, "shares_within_0.3_eV_of_the_valence_band_top_percent": {"Cr 3d": 52, "Se 4p": 45, "the rest": 3}, "shares_within_0.3_eV_of_the_conduction_band_bottom_percent": {"Cr 3d": 51, "Se 4p": 45, "the rest": 4}, "shares_of_the_highest_filled_state_percent": {"Se 4p": 96, "Cr 3d": 1, "the rest": 2}, "shares_of_the_lowest_empty_state_percent": {"Cr 3d": 53, "Se 4p": 43, "the rest": 4}}, "structure": {"cell": {"a": 3.3, "c": 12.868}, "sites": [["Cr", "2c", "1/3", "2/3", 0.25], ["Se", "4f", "1/3", "2/3", 0.628]], "relaxed_in": "r²SCAN+rVV10", "starting_structure": "a guess, made by putting other elements into another crystal's structure, and relaxing or resizing it with learned potentials"}, "ground_state": {"method": "r²SCAN+rVV10", "program": "our DFT code", "energy_above_hull_meV_per_atom": 150, "magnetic_order": "antiferromagnetic", "kind_of_order_is_decided_in_this_method": false}, "notes_on_the_results": {"notes": ["The remaining notes are on the crystal's structure and ground state.", "Another structure of this formula, one from the Materials Project in space group P-3m1, lies 107 meV per atom below the crystal.", "The magnetic order is undecided, since the states that were compared may fill their orbitals differently.", "In its magnetic order, a distortion strains the crystal by up to 0.8% and shifts atoms by up to 0.05 Å, which is averaged out in the structure that is given."]}, "run_times": {"this_property": ["Our DFT code, r²SCAN+rVV10 single point with density of states (24 atoms, 75 k-points, 450-point k-mesh for the density of states, spin-polarised): 98 s on 16 vCPUs (AMD EPYC)."]}}